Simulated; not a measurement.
{"formula": "Ag5InF8", "space_group": "C2/m", "property": "infrared spectrum", "method": {"name": "r²SCAN, from the harmonic vibrations at Γ and the Born charges", "program": "dft", "known_error": "In our tests of r²SCAN on 200 measured infrared and Raman lines of 41 crystals, half of the frequencies were within 1.6% and nine in ten within 7%, soft ones worst, but no intensity was compared with a measurement."}, "notes": ["By symmetry, the optical modes are 9Ag + 6Bg, seen in Raman spectra alone; and 10Au + 14Bu, seen in infrared spectra alone.", "Only a few kinds of bond are examined in naming a mode's motion, so it may also stretch others.", "The lines are at their harmonic, transverse frequencies, and a negative one is imaginary. Stability away from Γ wasn't calculated. Intensities are areas, averaged over directions and for a mole of the formula as it's written. A relative one has the largest as 100, and is null where symmetry forbids the line. Brackets give the direction of the field that is absorbed. Only the main shares of the kinetic energy are given.", "The remaining notes are on the crystal's structure and ground state.", "r²SCAN puts Cu's and Ag's filled d levels too high, so such a compound's gap is typically 1 to 2 eV too narrow, and can close."], "caution": "Some of these results are doubtful; see the notes after them.", "structure": {"cell": {"a": 9.664, "b": 7.501, "c": 7.235, "beta": 123.35}, "sites": [["Ag", "2a", 0, 0, 0], ["Ag", "4e", 0.25, 0.25, 0], ["Ag", "4i", 0.3977, 0, 0.5967], ["In", "2c", 0, 0, 0.5], ["F", "4i", 0.2465, 0, 0.7699], ["F", "4i", 0.2899, 0, 0.2132], ["F", "8j", 0.0499, 0.1884, 0.332]], "relaxed_in": "r²SCAN", "starting_structure": "a calculated one from the Alexandria database"}, "values": {"infrared_active_lines": 24, "strongest_line_cm-1": 201, "its_intensity_km_per_mol": 378, "total_intensity_km_per_mol": 2386, "highest_polar_longitudinal_frequency_cm-1": 458, "lines": [{"frequency_cm-1": -18, "symmetry": "Au (∥ b)", "relative_intensity": 0, "raman_active": false, "kinetic_energy": "Ag 89%"}, {"frequency_cm-1": 31, "symmetry": "Bu (⊥ b)", "relative_intensity": 2, "raman_active": false, "kinetic_energy": "Ag 72%, F 16%"}, {"frequency_cm-1": 37, "symmetry": "Au (∥ b)", "relative_intensity": 3, "raman_active": false, "kinetic_energy": "Ag 83%"}, {"frequency_cm-1": 42, "symmetry": "Bg", "relative_intensity": null, "raman_active": true, "kinetic_energy": "Ag 58%, F 42%"}, {"frequency_cm-1": 46, "symmetry": "Au (∥ b)", "relative_intensity": 0, "raman_active": false, "kinetic_energy": "Ag 79%"}, {"frequency_cm-1": 47, "symmetry": "Bu (⊥ b)", "relative_intensity": 3, "raman_active": false, "kinetic_energy": "Ag 61%, In 27%"}, {"frequency_cm-1": 49, "symmetry": "Ag", "relative_intensity": null, "raman_active": true, "kinetic_energy": "Ag 93%"}, {"frequency_cm-1": 61, "symmetry": "Au (∥ b)", "relative_intensity": 0, "raman_active": false, "kinetic_energy": "Ag 88%"}, {"frequency_cm-1": 63, "symmetry": "Bu (⊥ b)", "relative_intensity": 0, "raman_active": false, "kinetic_energy": "Ag 91%"}, {"frequency_cm-1": 73, "symmetry": "Bu (⊥ b)", "relative_intensity": 6, "raman_active": false, "kinetic_energy": "Ag 84%"}, {"frequency_cm-1": 85, "symmetry": "Ag", "relative_intensity": null, "raman_active": true, "kinetic_energy": "Ag 81%, F 19%"}, {"frequency_cm-1": 99, "symmetry": "Bu (⊥ b)", "relative_intensity": 22, "raman_active": false, "kinetic_energy": "Ag 57%, F 23%, In 20%"}, {"frequency_cm-1": 100, "symmetry": "Bg", "relative_intensity": null, "raman_active": true, "kinetic_energy": "F 94%"}, {"frequency_cm-1": 120, "symmetry": "Au (∥ b)", "relative_intensity": 0, "raman_active": false, "kinetic_energy": "F 64%, In 19%, Ag 17%"}, {"frequency_cm-1": 129, "symmetry": "Bu (⊥ b)", "relative_intensity": 7, "raman_active": false, "kinetic_energy": "Ag 91%"}, {"frequency_cm-1": 133, "symmetry": "Ag", "relative_intensity": null, "raman_active": true, "kinetic_energy": "F 97%"}, {"frequency_cm-1": 135, "symmetry": "Bu (⊥ b)", "relative_intensity": 21, "raman_active": false, "kinetic_energy": "Ag 58%, In 22%, F 20%"}, {"frequency_cm-1": 136, "symmetry": "Bg", "relative_intensity": null, "raman_active": true, "kinetic_energy": "F 83%, Ag 17%"}, {"frequency_cm-1": 141, "symmetry": "Ag", "relative_intensity": null, "raman_active": true, "kinetic_energy": "F 88%"}, {"frequency_cm-1": 148, "symmetry": "Au (∥ b)", "relative_intensity": 13, "raman_active": false, "kinetic_energy": "F 43%, Ag 39%, In 18%"}, {"frequency_cm-1": 165, "symmetry": "Bg", "relative_intensity": null, "raman_active": true, "kinetic_energy": "F 81%, Ag 19%"}, {"frequency_cm-1": 181, "symmetry": "Bu (⊥ b)", "relative_intensity": 71, "raman_active": false, "kinetic_energy": "F 70%, In 19%"}, {"frequency_cm-1": 189, "symmetry": "Au (∥ b)", "relative_intensity": 2, "raman_active": false, "kinetic_energy": "F 79%"}, {"frequency_cm-1": 196, "symmetry": "Bu (⊥ b)", "relative_intensity": 27, "raman_active": false, "kinetic_energy": "F 76%"}, {"frequency_cm-1": 201, "symmetry": "Au (∥ b)", "relative_intensity": 100, "raman_active": false, "kinetic_energy": "F 89%"}, {"frequency_cm-1": 221, "symmetry": "Bu (⊥ b)", "relative_intensity": 49, "raman_active": false, "kinetic_energy": "F 88%"}, {"frequency_cm-1": 221, "symmetry": "Ag", "relative_intensity": null, "raman_active": true, "kinetic_energy": "F 93%"}, {"frequency_cm-1": 249, "symmetry": "Ag", "relative_intensity": null, "raman_active": true, "kinetic_energy": "F 97%"}, {"frequency_cm-1": 257, "symmetry": "Bu (⊥ b)", "relative_intensity": 80, "raman_active": false, "kinetic_energy": "F 83%"}, {"frequency_cm-1": 268, "symmetry": "Au (∥ b)", "relative_intensity": 23, "raman_active": false, "kinetic_energy": "F 82%, Ag 18%"}, {"frequency_cm-1": 270, "symmetry": "Bg", "relative_intensity": null, "raman_active": true, "kinetic_energy": "F 100%"}, {"frequency_cm-1": 298, "symmetry": "Bu (⊥ b)", "relative_intensity": 37, "raman_active": false, "kinetic_energy": "F 85%"}, {"frequency_cm-1": 312, "symmetry": "Ag", "relative_intensity": null, "raman_active": true, "kinetic_energy": "F 100%"}, {"frequency_cm-1": 344, "symmetry": "Ag", "relative_intensity": null, "raman_active": true, "kinetic_energy": "F 100%", "motion": "stretches In–F"}, {"frequency_cm-1": 353, "symmetry": "Bg", "relative_intensity": null, "raman_active": true, "kinetic_energy": "F 100%", "motion": "stretches In–F"}, {"frequency_cm-1": 411, "symmetry": "Bu (⊥ b)", "relative_intensity": 45, "raman_active": false, "kinetic_energy": "F 79%, In 20%", "motion": "stretches In–F"}, {"frequency_cm-1": 416, "symmetry": "Au (∥ b)", "relative_intensity": 78, "raman_active": false, "kinetic_energy": "F 82%, In 18%", "motion": "stretches In–F"}, {"frequency_cm-1": 438, "symmetry": "Bu (⊥ b)", "relative_intensity": 42, "raman_active": false, "kinetic_energy": "F 81%, In 19%", "motion": "stretches In–F"}, {"frequency_cm-1": 463, "symmetry": "Ag", "relative_intensity": null, "raman_active": true, "kinetic_energy": "F 100%", "motion": "stretches In–F"}]}, "ground_state": {"method": "r²SCAN", "program": "dft", "energy_above_hull_meV_per_atom": 42, "magnetic_order": "none"}, "notes_on_the_results": {"notes": ["The second strongest line, at 257 cm⁻¹, is 80% as strong as the strongest, so a small error could make them change places.", "The Born charges, as means over directions and each element's atoms, are 1.33 for Ag, 3.14 for In and −1.22 for F. A line's dipole needn't follow from the mean Born charges, since their principal values run from 0.85 to 1.60 for Ag.", "The lowest vibration at Γ, at 18i cm⁻¹, is too near zero to tell whether the crystal would distort.", "The remaining notes are on the crystal's structure and ground state.", "Another structure of this formula, one built by analogy with a form of ErAg₅F₈, in space group I-4, lies 28 meV per atom below the crystal."]}, "run_times": {"this_property": ["r²SCAN DFPT Γ-point phonons, permittivity and Born charges with their ground state (14 atoms, 100 k-points, further k-points of its own for the field's response): 1.9 min on 16 vCPUs (AMD EPYC)."]}}